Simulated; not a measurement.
{"formula": "SiS2", "space_group": "P2_1/c", "property": "point defect", "of": {"defect": "S vacancy", "site": ["S", "4e", 0.4054, 0.1372, 0.5843]}, "method": {"name": "r²SCAN supercell at one k-point, searched from several starting structures in PBEsol, corrected for its size, and set against HSE06's band edges", "program": "VASP 6.6.1, with our DFT code for the band edges and the permittivity, and pydefect 0.10.1 for the correction", "known_error": "Seven anion vacancies' levels were 0.6 eV from measured ones on average; formation energies were 0.5 eV off for Schottky and Frenkel pairs, nearly all in halides, and a like calculation of neutral oxygen vacancies was 0.8 eV off."}, "notes": ["The remaining notes are on the crystal's structure and ground state.", "The gap in r²SCAN is typically 20 to 30% too narrow, by our tests."], "caution": "Some of these results are doubtful; see the notes after them.", "values": {"host_band_gap_eV": 3.86, "stable_charges": [2, 0, -1, -2], "transition_levels": [{"charges": "+2/0", "above_valence_band_eV": 0.87, "below_conduction_band_eV": 3.0}, {"charges": "0/-1", "above_valence_band_eV": 3.41, "below_conduction_band_eV": 0.45}, {"charges": "-1/-2", "above_valence_band_eV": 3.83, "below_conduction_band_eV": 0.03}], "formation_energy_with_fermi_level_at_valence_band_top_eV": {"+2": -0.31, "+1": 1.38, "0": 1.42, "-1": 4.83, "-2": 8.67}, "formation_energy_with_fermi_level_in_mid_gap_eV": 1.42, "growth_for_these_energies": {"favours_the_defect": "most", "chemical_potentials_from_elements_at_0_K_eV": {"S": -1.11}, "in_equilibrium_with": ["elemental Si"]}, "opposite_growth": {"chemical_potentials_from_elements_at_0_K_eV": {"S": 0.0}, "in_equilibrium_with": ["elemental S"], "adds_to_formation_energy_eV": 1.11}, "unpaired_electrons": {"+2": 0, "0": 0, "-1": 1, "-2": 0}, "capture_of_a_carrier": {"charge_before": -1, "captures": "hole", "zero_phonon_line_eV": 3.41, "relaxation_energy_eV": 0.78, "mean_phonon_energy_meV": 36, "huang_rhys_factor": 21.6, "classical_barrier_to_nonradiative_capture_eV": 2.22, "emission_peak_if_radiative_eV": 2.63, "emission_width_at_300_K_eV": 0.51}}, "structure": {"cell": {"a": 7.39, "b": 7.52, "c": 15.081, "beta": 101.89}, "sites": [["Si", "4e", 0.0591, 0.1406, 0.3365], ["Si", "4e", 0.1966, 0.1294, 0.6645], ["Si", "4e", 0.3653, 0.1295, 0.0009], ["S", "4e", 0.0863, 0.611, 0.9036], ["S", "4e", 0.0894, 0.1276, 0.921], ["S", "4e", 0.2242, 0.6228, 0.2308], ["S", "4e", 0.2554, 0.1409, 0.2495], ["S", "4e", 0.4054, 0.1372, 0.5843], ["S", "4e", 0.4143, 0.6184, 0.5713]], "relaxed_in": "r²SCAN", "starting_structure": "a calculated one from the Materials Project"}, "ground_state": {"method": "r²SCAN", "program": "our DFT code", "energy_above_hull_meV_per_atom": 18, "magnetic_order": "none"}, "notes_on_the_results": {"notes": ["Charges from +2 to −2 were calculated, in a supercell of 72 atoms whose images lie 10.5 Å apart. There, at one mean-value k-point, away from Γ, VASP relaxed 15 defect structures with PBEsol, and then, with r²SCAN, the best at each charge that the defect held. A relaxation stops, often at its first step in the second functional, once it is predicted to gain under 4 meV more in the first or 8 meV in the second, and that gain is counted. One that runs out of steps may have up to 50 meV left. The size correction (after Kumagai and Oba) uses a static permittivity of 5.5 to 6.4 by axis. Of three sites it is on the one that is lowest at a charge of +2, by 0.29 and 0.85 eV in PBEsol. Its other charges were started only there, and on another site its levels may differ. Of the six sites that S has, only three were calculated.", "Aligned by the mean electrostatic potential, HSE06's valence-band top lies 0.46 eV below r²SCAN's, and its conduction-band bottom 0.20 eV above r²SCAN's, whose gap is 3.20 eV with the supercell's settings. Unless it is said below, a deep level stays put while those edges move, so its depth changes by that edge's shift.", "The level (+2/0) takes more than one electron at once (negative U), and there the charge +1 lies 0.82 eV higher.", "At a charge of +2, its 2 nearest Si (at first 2.15 Å away) move about 0.85 Å outwards. At a charge of 0, its 2 nearest Si (at first 2.15 Å away) move about 0.2 Å inwards. At a charge of −1, with one unpaired electron and 74% of the atoms' spin on two Si and one S, its 2 nearest Si (at first 2.15 Å away) move by 0.1 to 0.4 Å inwards. At a charge of −2, its 2 nearest Si (at first 2.15 Å away) move by 0.2 to 0.6 Å inwards.", "At a charge of −1 the defect can capture a hole from the valence-band top, which frees 3.41 eV. The atoms then move, by 4.5 amu^½ Å in mass-weighted distance, and give 0.78 eV to phonons, so the emission peaks at 2.63 eV. Of that relaxation, 0.09 eV is the correction for the cell's size, mostly for the ions' polarisation beyond it. The motion and its forces are only those within the cell. By the forces that set off that motion, the phonons' mean energy is 36 meV, and so the Huang–Rhys factor is 22. That makes the band 0.40 eV wide at half its height in the cold, and 0.51 eV at 300 K. The two states' parabolas cross 2.2 eV up, which is the classical barrier to capture without light. Any error in HSE06's gap passes into these energies. Stiff modes rule the phonons' mean energy, so the Huang–Rhys factor is a lower bound. The hole is taken from its band's edge, though by this method it first traps itself in this crystal, by 0.19 eV, which would lower the zero-phonon line by as much. In our tests in GaN, this method's emission peaks were 0.15 to 0.9 eV too low.", "That near the conduction-band bottom, and at so high a charge, (−1/−2) may not lie in the gap at all, given the error of the correction for the cell's size.", "With the Fermi level less than 0.16 eV above the valence-band top its energy is below zero, so it would form until it had pushed the Fermi level back.", "The level (−1/−2) lies inside r²SCAN's own conduction band, and would leave the gap if it moved with that edge to HSE06's. HSE06 often makes so wide a gap too narrow, by a few tenths of an eV or, in the widest, by over 2 eV, so levels may lie further from one edge or both than is given, and one just inside the true gap may be missed. The edges' error also passes into the formation energies of charged states, and of those with a shallow or localised carrier.", "The remaining notes are on the crystal's structure and ground state.", "The crystal lies 18 meV per atom above another structure of this formula, one built by analogy with a form of GeS₂, in space group P2_1/c too, whose strongest bonds, judged by their lengths, form layers.", "Another structure of this formula, a measured one (COD 1010272) in space group Ibam, whose strongest bonds, judged by their lengths, form chains, lies 16 meV per atom below the crystal."]}, "run_times": {"this_property": ["Our DFT code, r²SCAN single point (36 atoms, 12 k-points): 10 s on 4 vCPUs (AMD EPYC).", "Our DFT code, HSE06 single point with band energies (36 atoms, 9 k-points, bands at 1 k-point): 1.7 min on 32 vCPUs (AMD EPYC).", "Our DFT code, r²SCAN single point with band energies (36 atoms, 24 k-points, bands at 4 k-points): 14 s on 16 vCPUs (AMD EPYC).", "Our DFT code, r²SCAN DFPT Γ-point phonons, permittivity and Born charges with their ground state (36 atoms, 12 k-points, further k-points of its own for the field's response): 2.0 min on 16 vCPUs (AMD EPYC).", "pydefect, finite-size charge corrections, 17 runs: 2 to 4 s each on 4 vCPUs (AMD EPYC), summing to 43 s.", "Its runs, timed or not, include those on the perfect crystal, and any on an element, but not those behind its hull of competing phases."]}}